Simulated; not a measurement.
{"formula": "Bi(TeO3)I", "space_group": "P2_1/c", "property": "refractive index and optical absorption", "method": {"name": "r²SCAN+rVV10 by independent particles, moved to HSE06's gap, without excitons, local fields, phonons or spin–orbit coupling", "program": "dft", "known_error": "In our tests on 54 crystals with direct gaps over 1.2 eV, it missed the refractive index measured below the gap by 3% on average, while Abbe numbers were about a quarter too high, and absorption near the edge was often only half the measured."}, "notes": ["The onsets share the error of HSE06's gap. In our tests on 56 compounds of Tl, Pb or Bi, HSE06 without spin–orbit coupling missed the measured gap by 0.5 eV on average, and was usually too wide.", "Coordinates of k are in the reciprocal axes of the conventional cell.", "The remaining notes are on the crystal's structure and ground state.", "Without spin–orbit coupling, a wide gap in r²SCAN+rVV10 of an oxide of Bi is typically within about 10% of the measured edge of absorption.", "With spin–orbit coupling a gap in r²SCAN+rVV10 is usually too narrow, so it needn't be nearer the real one than the gap without."], "caution": "Some of these results are doubtful; see the notes after them.", "values": {"refractive_index_at_long_wavelengths": 2.35, "electronic_permittivity": 5.51, "refractive_index_at_589_nm": 2.47, "refractive_index_at_589_nm_by_polarisation": {"at 28° from a": 2.35, "along b": 2.44, "at 43° from c": 2.62}, "birefringence_at_long_wavelengths": 0.225, "birefringence_at_589_nm": 0.267, "abbe_number": 14, "onset_of_direct_absorption_at_1_per_μm_eV": 3.56, "onset_above_band_gap_eV": 0.26, "onset_of_direct_absorption_at_10_per_μm_eV": 3.94, "direct_absorption_at_589_nm_per_μm": 0, "efficiency_of_an_ideal_solar_cell_0.5_μm_thick_by_direct_absorption_percent": 1.2}, "structure": {"cell": {"a": 9.074, "b": 7.078, "c": 8.014, "beta": 104.23}, "sites": [["Bi", "4e", 0.0951, 0.1265, 0.328], ["Te", "4e", 0.2371, 0.6784, 0.507], ["I", "4e", 0.3705, 0.1636, 0.6474], ["O", "4e", 0.0696, 0.6473, 0.9721], ["O", "4e", 0.1084, 0.0029, 0.8748], ["O", "4e", 0.2093, 0.6202, 0.7273]], "relaxed_in": "r²SCAN+rVV10", "starting_structure": "a calculated one from the Materials Project"}, "ground_state": {"method": "r²SCAN+rVV10", "program": "dft", "energy_above_hull_meV_per_atom": 0, "magnetic_order": "none"}, "notes_on_the_results": {"notes": ["Every transition is moved up by 0.60 eV, which makes the least direct gap 3.38 eV, as in HSE06. The band gap in HSE06 is 3.30 eV, and without phonons nothing is absorbed between the two.", "The transition across r²SCAN+rVV10's least direct gap, at a point near k = (0.43, 0.39, 0.02), is weak: its Kane energy 2|p|²/m is 0.03 eV, as a mean over polarisations. That is summed over the 2 transitions within about 0.03 eV of the lowest. The first transition at that point whose mean Kane energy is 1 eV or more lies 0.64 eV higher.", "Some polarisation reaches 1 per μm at 3.46 eV, and at 3.61 eV all of them do, a spread of 0.14 eV. The first polarisation lies at 33° from a and the last nearly perpendicular to the bc plane, 53° apart.", "Up to 10 eV, the mean ε₂, smoothed by 0.1 eV, has a peak of 8.6 at 5.6 eV.", "Local fields would lower the index and the absorption most for light polarised perpendicular to its layers. In our tests on four layered semiconductors, that index less the one within the layers was 0.2 to 0.6 too high, so a large birefringence may be half the real one, and a small one many times too small or of the wrong sign. If p, d or f levels of Bi, Te and I form a band edge, spin–orbit coupling mixes them, which can brighten a weak or forbidden transition, though not one that parity forbids, and can shrink the spread between polarisations.", "Spin–orbit coupling, which is left out, narrows the least direct gap by 0.50 eV, and may move the onsets by as much. A solar cell's efficiency could be far from this one.", "The remaining notes are on the crystal's structure and ground state.", "Learned potentials relaxed some other structures of this formula and put them higher, and DFT didn't calculate them, so one may still be lower.", "The ground state's band edges weren't searched for again with spin–orbit coupling, so its gap with that may be too wide."]}, "run_times": {"this_property": ["HSE06 single point with band energies (24 atoms, 24 k-points, bands at 7 k-points): 31 s on 32 vCPUs (AMD EPYC).", "r²SCAN+rVV10 single point with independent-particle optics (24 atoms, 36 k-points, 18-point k-mesh for the optics, 227 bands, k·p interpolation between the k-points): 40 s on 16 vCPUs (AMD EPYC).", "r²SCAN+rVV10 single point with independent-particle optics (24 atoms, 36 k-points, 1 k-point for the optics, 44 empty bands): 25 s on 16 vCPUs (AMD EPYC).", "Together these used 34 vCPU-minutes."]}}